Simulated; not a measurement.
{"formula": "Sc8Fe2Ag", "space_group": "Imm2", "property": "orbital make-up of the electronic states", "method": {"name": "r²SCAN, with Löwdin's projections of the states", "program": "our DFT code", "known_error": "In our tests on 61 crystals, our DFT code and VASP agreed within 0.05 eV on a centre and 1 point on a share nine times in ten, but another choice of orbitals often changes a share by 10 to 60% of itself, and typically moves a centre by 0.1 eV, or by 0.3 for an early metal's d and 0.7 for a metal's p."}, "notes": ["Our DFT code projects the states on free atoms' orbitals, made orthogonal by Löwdin's method, and our own script averages over energy, so counts and shares are approximate.", "A shell's centre is the mean energy of the middle 80% of its filled states, over all its element's atoms, and its marks are the means around their 10% and 90% points. Its count includes its share of the bonds, so a formally empty shell has one too.", "Energies are from the Fermi level, and states are counted down to −12 eV, or −17 for Sc 3d. A shell may have gaps between its marks, so its centre is a mean and needn't be a level. Weight in a distant band can pull a mark far out, and the centre too.", "Densities of states are of both spins, and are converged to about 5%, except beside narrow peaks and in dips. Those at the Fermi level are averaged over about 0.1 eV, so beside a steep edge they take in its tail.", "The rest of the states lies in shells that aren't named, such as most elements' outer s, or in no orbital, as between the atoms. Most metals' empty p shells aren't projected on, so their neighbours' counts and shares take in part of that weight.", "The d shell of Sc is wide enough to take in part of the neighbours' states, so its weight in the filled states and at the Fermi level can be too high.", "The remaining notes are on the crystal's structure and ground state.", "r²SCAN puts the magnetic metals Cr, Fe and Co too low in energy beside many of their compounds, so one that has been made can seem unstable, most of all where that element is among its competing phases.", "r²SCAN can give a metal moments that are too large, or that the real one lacks, and can choose the wrong order."], "values": {"filled_shells": {"Sc 3d": {"electrons_per_atom": 1.9, "centre_eV": -1.08, "lower_mark_eV": -2.9, "upper_mark_eV": -0.2}, "Fe 3d": {"electrons_per_atom": 6.8, "centre_eV": -2.11, "lower_mark_eV": -3.1, "upper_mark_eV": -0.6}, "Ag 4d": {"electrons_per_atom": 9.7, "centre_eV": -5.37, "lower_mark_eV": -5.4, "upper_mark_eV": -5.3}}, "states_at_the_fermi_level_per_eV_per_atom": 0.77, "mean_states_per_eV_per_atom_in_ranges_from_the_fermi_level": {"−1.5 to 0 eV": 1.12, "−0.3 to 0 eV": 1.3, "0 to 0.3 eV": 0.71, "0 to 1.5 eV": 1.15}, "shares_at_the_fermi_level_percent": {"Sc 3d": 66, "Fe 3d": 10, "the rest": 24}, "states_at_the_fermi_level_per_eV_per_atom_of_its_element": {"Sc 3d": 0.69, "Fe 3d": 0.44, "Ag 4d": 0.033}}, "structure": {"cell": {"a": 4.825, "b": 14.583, "c": 6.523}, "sites": [["Sc", "2a", 0, 0, 0], ["Sc", "2b", 0, 0.5, 0.2117], ["Sc", "4d", 0, 0.1619, 0.6269], ["Sc", "4d", 0, 0.2098, 0.0974], ["Sc", "4d", 0, 0.3876, 0.7822], ["Fe", "4d", 0, 0.3335, 0.4026], ["Ag", "2a", 0, 0, 0.4154]], "relaxed_in": "r²SCAN", "starting_structure": "a calculated one from the Alexandria database"}, "ground_state": {"method": "r²SCAN", "program": "our DFT code", "energy_above_hull_meV_per_atom": 82, "magnetic_order": "antiferromagnetic"}, "notes_on_the_results": {"notes": ["Within 1.5 eV of the Fermi level the density of states, per eV and atom and averaged over about 0.1 eV, is highest (1.98) at +1.15 eV. Within 1.5 eV of the Fermi level it is lowest (0.47) at +0.45 eV."]}, "run_times": {"this_property": ["Our DFT code, r²SCAN single point with density of states (11 atoms, 8×8×8 k-mesh, 14×14×14 k-mesh for the density of states, spin-polarised): 6.5 min on 16 vCPUs (AMD EPYC)."]}}